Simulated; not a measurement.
{"formula": "C8H2Cl2O4Zn", "space_group": "P2_1/c", "property": "relaxed structure and formation energy", "method": {"name": "r²SCAN+rVV10", "program": "dft", "known_error": "On molecular and organic crystals with hydrogen in our tests, none with a Hubbard U, it put 14 formation energies 0.1 eV per atom below their measured enthalpies, and made volumes 5% too small, on average. Its competing phases and elements may have used any of our builds. Put on one zero, their energies agreed within 0.13 meV per atom in nine of ten, but about one magnetic run in fifty ended in another state."}, "notes": ["A learned potential took the relaxation's first steps, and DFT finished it. No distortion of lower symmetry was looked for, except any that an order of spins or orbitals brings, so the crystal may be unstable against one.", "The hull is built from a list of measured and predicted phases of these elements, in the same method. Most of those were relaxed by a learned potential and then loosely by DFT, which in a few left the potential's cell as it was.", "An organic compound can lie far above the hull and still keep, since its bonds change only over high barriers.", "The groups are judged by their atoms' distances, and leave out bonds to metals.", "A label such as H1 counts that element's sites, in the structure's order.", "The formation energy is relative to hcp Zn, H₂ molecules, graphite, O₂ molecules and Cl₂ molecules.", "Our list of phases has no other structure of this formula, so none was compared.", "The gap in r²SCAN+rVV10 is typically 20 to 30% too narrow, by our tests."], "structure": {"cell": {"a": 16.872, "b": 7.081, "c": 7.336, "beta": 98.01}, "sites": [["Zn", "4e", 0.0646, 0.2329, 0.1554], ["H", "4e", 0.2202, 0.1477, 0.9611], ["H", "4e", 0.3044, 0.4812, 0.041], ["C", "4e", 0.0951, 0.5914, 0.4025], ["C", "4e", 0.1478, 0.5086, 0.941], ["C", "4e", 0.181, 0.6402, 0.4516], ["C", "4e", 0.2051, 0.6712, 0.9713], ["C", "4e", 0.2385, 0.4983, 0.48], ["C", "4e", 0.2851, 0.6269, 0.0236], ["C", "4e", 0.3184, 0.5418, 0.5327], ["C", "4e", 0.3419, 0.7308, 0.5575], ["O", "4e", 0.0492, 0.7271, 0.3477], ["O", "4e", 0.0712, 0.0776, 0.9158], ["O", "4e", 0.1111, 0.0364, 0.572], ["O", "4e", 0.1466, 0.0775, 0.2907], ["Cl", "4e", 0.3878, 0.1375, 0.0695], ["Cl", "4e", 0.4393, 0.7076, 0.132]], "relaxed_in": "r²SCAN+rVV10", "before_relaxation": {"source": "a measured one from the Crystallography Open Database", "space_group": "P2_1/c", "cell": {"a": 16.991, "b": 7.158, "c": 7.48, "beta": 99.01}, "sites": [["Zn", "4e", 0.0658, 0.2313, 0.1498], ["H", "4e", 0.2211, 0.125, 0.966], ["H", "4e", 0.304, 0.502, 0.046], ["C", "4e", 0.0943, 0.5938, 0.4053], ["C", "4e", 0.1478, 0.5075, 0.9433], ["C", "4e", 0.1806, 0.6437, 0.4539], ["C", "4e", 0.2046, 0.67, 0.9736], ["C", "4e", 0.2379, 0.5035, 0.4818], ["C", "4e", 0.2845, 0.6267, 0.0244], ["C", "4e", 0.3176, 0.5469, 0.5325], ["C", "4e", 0.3411, 0.7327, 0.5552], ["O", "4e", 0.0479, 0.7272, 0.3565], ["O", "4e", 0.0721, 0.0747, 0.9143], ["O", "4e", 0.1152, 0.043, 0.5746], ["O", "4e", 0.1425, 0.0708, 0.293], ["Cl", "4e", 0.3866, 0.1311, 0.0671], ["Cl", "4e", 0.4389, 0.7066, 0.1245]]}}, "values": {"formation_energy_eV_per_atom": -0.556, "energy_above_hull_meV_per_atom": 252, "cohesive_energy_eV_per_atom": 5.38, "band_gap_eV": 3.2, "gap_is_direct": true, "least_direct_gap_eV": 3.2, "density_g_per_cm3": 2.28, "volume_Å3_per_atom": 12.76, "magnetic_order": "none", "covalent_groups_of_non_metals_per_formula_unit": {"C8H2Cl2O4": 1}, "dimensions_of_bonding": 2, "is_polar": false, "nearest_neighbours_Å": {"H–C": 1.08, "C–O": 1.25, "C–C": 1.38, "C–Cl": 1.72, "Zn–O": 1.92}, "neighbours": {"Zn": "5 O at 1.92 to 2.32 Å [ZnO₅ trigonal bipyramid]", "H1 and H2": "1 C at 1.08 Å", "C1 and C2": "2 O at 1.25 to 1.27 Å (124 to 127° apart) and 1 C at 1.48 to 1.50 Å", "C3 and C4": "3 C at 1.39 to 1.50 Å", "C5 and C6": "1 H at 1.08 Å and 2 C at 1.38 to 1.39 Å (C–C–C 120 to 121°)", "C7 and C8": "2 C at 1.38 to 1.40 Å (120° apart) and 1 Cl at 1.72 Å", "O1, O3 and O4": "1 C at 1.25 to 1.26 Å and 1 Zn at 1.92 to 1.95 Å (C–O–Zn 126 to 136°)", "O2": "1 C at 1.27 Å and 2 Zn at 2.09 and 2.32 Å", "Cl1 and Cl2": "1 C at 1.72 Å"}, "shortest_distances_of_other_pairs_Å": {"Zn–Zn": 3.68}, "lowest_mixture_of_other_formulas": [{"formula": "C", "share_of_atoms": 0.382}, {"formula": "CO2", "space_group": "Pa-3", "share_of_atoms": 0.265, "formation_energy_eV_per_atom": -1.384, "structure_is_from": "the Materials Project"}, {"formula": "ZnCl2·3H2O", "space_group": "P-1", "share_of_atoms": 0.235, "formation_energy_eV_per_atom": -1.164, "structure_is_from": "the Materials Project"}, {"formula": "ZnCl2", "space_group": "P4_2/nmc", "share_of_atoms": 0.118, "formation_energy_eV_per_atom": -1.424, "structure_is_from": "the Materials Project"}], "energy_above_that_mixture_meV_per_atom": 252}, "measured": ["Measured at an unlisted temperature: a = 16.991 Å, b = 7.158 Å, c = 7.480 Å and β = 99.01° (Neto et al., RSC Adv., 2015; COD 7220533). The relaxed volume is 3.4% smaller. In the measured cell, the relaxed fractional coordinates put every atom but H within 0.09 Å of its measured place, and every H within 0.17 Å. A measured place of H is often rough, above all where it was found with X-rays, which hardly see H and put it too near the atom that it is bonded to."], "notes_on_the_results": {"notes": ["Through its 5 O, Zn shares corners with 2 Zn (Zn–O–Zn 113°). That count leaves out C and Cl.", "The strongest bonds, judged by their lengths, form layers, and the shortest contact between those is Cl–Cl at 3.43 Å.", "No moments survive from a start with parallel spins.", "The band gap is direct, at the zone-boundary point k = (0.5, 0, 0). Here k is in the reciprocal axes of the conventional cell."]}, "run_times": {"relaxation_and_ground_state": ["The learned potential PET-MAD, first guess at the structure, which DFT may not use (68 atoms): 24 s on 4 vCPUs (AMD EPYC).", "r²SCAN+rVV10 single point (68 atoms, 12 k-points, spin-polarised): 21 s on 16 vCPUs (AMD EPYC).", "r²SCAN+rVV10 relaxation, 2 runs (68 atoms): 26 s (50 k-points, 2 steps) and 38 s (12 k-points, 11 steps) on 16 vCPUs (AMD EPYC).", "r²SCAN+rVV10 single point with band energies, 2 runs (68 atoms, 12 k-points): 14 s (bands at 5 k-points) and 23 s (bands at 40 k-points) on 16 vCPUs (AMD EPYC).", "Together these used 34 vCPU-minutes."]}}